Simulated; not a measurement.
{"formula": "TaNb2", "space_group": "I4/mmm", "property": "relaxed structure and formation energy", "method": {"name": "r²SCAN", "program": "dft", "known_error": "On alloys and other crystals with few anions or none in our tests, it missed measured formation enthalpies by 0.05 eV per atom and volumes by 1.5% on average."}, "notes": ["A learned potential took the relaxation's first steps, and DFT finished it. No distortion of lower symmetry was looked for, except any that an order of spins or orbitals brings, so the crystal may be unstable against one.", "The values with spin–orbit coupling rest on a further run, with no atom moved. All the others leave it out.", "The hull is built from a list of measured and predicted phases of these elements, in the same method. Most of those were relaxed by a learned potential and then loosely by DFT, which in a few left the potential's cell as it was.", "In our tests the cohesive energies of 22 transition metals missed by 0.4 eV per atom on average, and a compound carries its elements' errors in proportion.", "The states at the Fermi level are averaged over about 0.1 eV.", "The formation energy is relative to bcc Ta and bcc Nb."], "structure": {"cell": {"a": 3.301, "c": 9.916}, "sites": [["Ta", "2a", 0, 0, 0], ["Nb", "4e", 0, 0, 0.3318]], "relaxed_in": "r²SCAN", "before_relaxation": {"source": "a calculated one from the Alexandria database", "space_group": "I4/mmm", "cell": {"a": 3.307, "c": 9.997}, "sites": [["Ta", "2a", 0, 0, 0], ["Nb", "4e", 0, 0, 0.3323]]}}, "values": {"formation_energy_eV_per_atom": -0.001, "energy_above_hull_meV_per_atom": 4, "cohesive_energy_eV_per_atom": 6.94, "band_gap_eV": 0.0, "states_at_fermi_level_per_eV_per_atom": 1.31, "unenhanced_sommerfeld_coefficient_mJ_per_K2_per_mol_of_atoms": 3.09, "density_g_per_cm3": 11.27, "volume_Å3_per_atom": 18.01, "magnetic_order": "none", "formation_energy_with_spin_orbit_eV_per_atom": -0.003, "band_gap_with_spin_orbit_eV": 0.0, "states_at_fermi_level_with_spin_orbit_per_eV_per_atom": 1.32, "dimensions_of_bonding": 3, "is_polar": false, "nearest_neighbours_Å": {"Nb–Nb": 2.84, "Ta–Nb": 2.87}, "neighbours": {"Ta": "10 Nb (8 at 2.87 and 2 at 3.29 Å) and 4 Ta at 3.30 Å", "Nb": "9 Nb (4 at 2.84, 4 at 3.30 and 1 at 3.34 Å) and 5 Ta (4 at 2.87 and 1 at 3.29 Å)"}, "lowest_mixture_of_other_formulas": [{"formula": "Ta2Nb3", "space_group": "C2/m", "share_of_atoms": 0.686, "formation_energy_eV_per_atom": -0.005, "structure_is_by_analogy": true}, {"formula": "Ta3Nb13", "space_group": "Amm2", "share_of_atoms": 0.314, "formation_energy_eV_per_atom": -0.003, "structure_is_from": "Alexandria"}], "energy_above_that_mixture_meV_per_atom": 4}, "notes_on_the_results": {"notes": ["Another structure of this formula, one built by analogy with a form of TaIr₂, in space group Cmmm, lies 2 meV per atom above the crystal, which counts as a tie, and has nearly the same volume.", "The relaxed crystal is itself among the listed phases, one from Alexandria.", "No lower state came from starting with parallel or opposed spins."]}, "run_times": {"relaxation_and_ground_state": ["The learned potential PET-MAD, first guess at the structure, which DFT may not use (3 atoms): 12 s on 4 vCPUs (AMD EPYC).", "r²SCAN single point, 15 runs: from 2 s (3 atoms, 576 k-points, light settings) to 37 s (6 atoms, 288 k-points, spin-polarised, light settings) on 4 vCPUs, summing to 4.1 min.", "r²SCAN relaxation (3 atoms, 800 k-points, 7 steps): 13 s on 4 vCPUs (AMD EPYC).", "r²SCAN relaxation (3 atoms, 4,000 k-points, 6 steps): 30 s on 16 vCPUs (AMD EPYC).", "r²SCAN single point with band energies (3 atoms, 800 k-points, bands at 348 k-points): 13 s on 4 vCPUs (Intel Xeon).", "r²SCAN single point with density of states (3 atoms, 3,087 k-points): 17 s on 4 vCPUs (AMD EPYC).", "r²SCAN+SOC single point with density of states (3 atoms, 3,087 k-points): 33 s on 16 vCPUs (AMD EPYC).", "Together these used 37 vCPU-minutes."]}}